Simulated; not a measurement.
{"reaction": "SnHI3 → SnHI2 + I", "what": "Loss of I from hydridotriiodotin as a radical, in the gas", "about": "Each species is calculated as one uncharged molecule in vacuum, in its lowest form found, whatever its form in a real solid, liquid or vapour. Molecules are chosen to fill series, and some have never been made.", "series": ["Loss of I from MHI3 as a radical, in the gas", "Loss of X from SnHX3 as a radical, in the gas", "Loss of I from SnIₙH₄₋ₙ as a radical, in the gas"], "method": {"program": "The DFT code, in Gaussian basis sets, with all electrons and scalar relativity (X2C).", "structures": "Shapes, conformers and spins were searched with the learned potential OrbMol-v2. The lowest few of each spin were then relaxed in PBE0-D3(BJ), which also gave the harmonic vibrations. That used x2c-TZVPPall on C and H, and the energies' basis on other atoms.", "energies": "Single points on those structures, each with a search for lower electronic states, in x2c-TZVPPall (quadruple zeta from K on) with added diffuse functions, and with no counterpoise correction. Open shells are unrestricted, and so is a singlet where that lowers it. Each species has the spin that is lowest in ωB97M-V, which is the main method. ωB97M(2) is a double hybrid.", "CCSD(T)": "On restricted Hartree–Fock orbitals, in x2c-TZVPPall, plus MP2's change on going to x2c-QZVPPall with added diffuse functions. Hf to Hg instead have cc-pwCVTZ-PP and cc-pwCVQZ-PP, with core potentials. The valence is correlated, with any shells just under it, and the rest is frozen. It isn't extrapolated to a complete basis.", "thermal_terms": "An ideal gas at 1 bar, of rigid rotors with PBE0-D3(BJ)'s unscaled harmonic vibrations. The entropy of modes under about 100 cm⁻¹ is damped by Grimme's formula. Only one conformer counts, so entropies and free energies of floppy molecules are rough. All the methods share these terms, and the spin–orbit shift.", "charges_and_bond_orders": "Intrinsic charges and spin populations come from the DFT code's own form of intrinsic atomic orbitals, and bond orders are Wiberg–Mayer indices in similar orbitals.", "spin_orbit_coupling": "Its shift is that of self-consistent two-component PBE0, in a triple-zeta basis with spin–orbit core potentials on heavy atoms. A light degenerate radical has its first-order lowering instead, and a free F, Cl or Br atom has its hydride's shift plus that lowering (an atom's from the DFT code's built-in PBE atom)."}, "check_against_measurements": "On 36 measured main-group bond enthalpies (nearly all to H, halogens or alkyls, and none of them to Ga or In), ωB97M-V is off by a mean of 10 kJ/mol (3.1%), and passes the marks that were set beforehand. Its changes between like molecules are 18% off, and 40 of the 40 clear ones have the right sign. The other methods' mean errors are PBE0-D3(BJ) 4.7% on 39, r²SCAN-D4 5.4% on 39, ωB97M(2) 3.3%, CCSD(T) 3.3% on 38. Cases that the two ωB97M functionals were probably fitted to don't count for those.", "check_of_the_search": "Of 139 random reactions that were searched again, with 2.5 times the effort and other random starts, 0 of 263 species and 2 of 32 saddles came out over 4 kJ/mol lower. The largest fall in a barrier was 41 kJ/mol (13%). The reaction enthalpies moved by a mean of 0.1 kJ/mol (0.04%). That leaves out 1 whose repeat hadn't ended.", "products_less_reactants": {"enthalpy_at_298_K_kJ_per_mol": {"ωB97M-V": 230.1, "PBE0-D3(BJ)": 237.8, "r²SCAN-D4": 228.7, "ωB97M(2)": 247.0, "CCSD(T)": 242.1}, "agreement": "The 5 values agree on its sign. They span 18 kJ/mol, or 8% of ωB97M-V's.", "its_parts_kJ_per_mol": {"ωB97M-V electronic energy": 264.9, "spin–orbit shift": -31.6, "PBE0-D3(BJ) zero-point energy": -4.0, "heating to 298 K": 0.9}, "PBE0-D3(BJ)_entropy_at_298_K_J_per_mol_K": 147, "ωB97M-V_Gibbs_energy_at_1_bar_kJ_per_mol": {"298 K": 186, "500 K": 155, "700 K": 124}, "D3(BJ)_dispersion's_part_of_PBE0's_value_kJ_per_mol": 9.8}, "the_broken_bond_in_PBE0-D3(BJ)": {"ligand": "I", "distances_Å": {"Sn–I": 2.668}, "bond_order": 0.94, "relaxed_force_constant_N_per_m": 158, "ligand's_intrinsic_charge_e": -0.18, "ligand's_Bader_charge_e": -0.36, "electronic_energy_to_part_the_unrelaxed_fragments_kJ_per_mol": 274, "their_relaxation_afterwards_kJ_per_mol": {"the rest": -3, "the ligand": 0}}, "ceilings_on_the_rate": {"method": "A rough ceiling, as no path was searched: the equilibrium constant, times the rate at which the two products would rejoin if every collision of hard spheres 5 Å across did so, and at most kT/h. A barrier to rejoining, a change of spin or the need to line up makes the real rate lower, perhaps by powers of ten. It's the forward rate alone, in the high-pressure limit, so a small molecule at a reactor's pressure can be far slower, and a surface far faster. The rates aren't checked against measurements, and an error of 10 kJ/mol changes one 8-fold at 300 °C. The methods share their entropies, whose error can be tenfold too, and isn't in the spread.", "200 °C": {"log10_of_the_rate_per_s": {"ωB97M-V": -8.0, "PBE0-D3(BJ)": -8.8, "r²SCAN-D4": -7.8, "ωB97M(2)": -9.8, "CCSD(T)": -9.3}, "spread_across_methods_in_powers_of_ten": 2.0, "in_ωB97M-V": {"set_by": "the products' parting", "ΔH_kJ_per_mol": 230, "log10_of_the_prefactor_of_exp(−ΔH/RT)_per_s": 17.4}}, "300 °C": {"log10_of_the_rate_per_s": {"ωB97M-V": -3.5, "PBE0-D3(BJ)": -4.2, "r²SCAN-D4": -3.4, "ωB97M(2)": -5.1, "CCSD(T)": -4.6}, "spread_across_methods_in_powers_of_ten": 1.7, "in_ωB97M-V": {"set_by": "the products' parting", "ΔH_kJ_per_mol": 229, "log10_of_the_prefactor_of_exp(−ΔH/RT)_per_s": 17.4}}, "400 °C": {"log10_of_the_rate_per_s": {"ωB97M-V": -0.4, "PBE0-D3(BJ)": -1.0, "r²SCAN-D4": -0.3, "ωB97M(2)": -1.7, "CCSD(T)": -1.3}, "spread_across_methods_in_powers_of_ten": 1.4, "in_ωB97M-V": {"set_by": "the products' parting", "ΔH_kJ_per_mol": 229, "log10_of_the_prefactor_of_exp(−ΔH/RT)_per_s": 17.4}}}, "species": [{"species": "SnHI3", "name": "hydridotriiodotin", "formula": "HI3Sn", "spin": "singlet", "starts_relaxed": {"by the learned potential": 16, "by DFT, until clearly higher": 3}, "in_PBE0-D3(BJ)": {"bonds_to_the_centre": [{"ligand": "H", "count": 1, "distances_Å": {"Sn–H": 1.703}, "bond_order": 0.86, "relaxed_force_constant_N_per_m": 223, "ligand's_intrinsic_charge_e": -0.11}, {"ligand": "I", "count": 3, "distances_Å": {"Sn–I": 2.668}, "bond_order": 0.94, "relaxed_force_constant_N_per_m": 158, "ligand's_intrinsic_charge_e": -0.18}], "angles_degrees": {"H–Sn–I": [110], "I–Sn–I": [109]}, "centre's_charge_e": {"intrinsic": 0.66, "Bader": 1.37}, "dipole_moment_D": 1.0, "highest_filled_level_eV": -7.81, "orbital_gap_eV": 4.9, "zero_point_energy_kJ_per_mol": 22.8, "entropy_at_298_K_J_per_mol_K": 393, "strongest_harmonic_infrared_bands_[cm⁻¹,km/mol]": [[182, 2], [221, 68], [537, 198], [1946, 71]], "atoms_Å": "Sn 0.000 0.000 0.000; H 1.660 0.306 -0.228; I -1.074 -0.914 -2.264; I -1.254 2.247 0.704; I -0.335 -1.821 1.921"}}, {"species": "SnHI2", "name": "hydridodiiodotin", "formula": "HI2Sn", "spin": "doublet", "⟨S²⟩_in_ωB97M-V": 0.756, "starts_relaxed": {"by the learned potential": 16, "by DFT, until clearly higher": 3}, "in_PBE0-D3(BJ)": {"bonds_to_the_centre": [{"ligand": "H", "count": 1, "distances_Å": {"Sn–H": 1.737}, "bond_order": 0.89, "relaxed_force_constant_N_per_m": 187, "ligand's_intrinsic_charge_e": -0.11}, {"ligand": "I", "count": 2, "distances_Å": {"Sn–I": 2.698}, "bond_order": 1.02, "relaxed_force_constant_N_per_m": 141, "ligand's_intrinsic_charge_e": -0.19}], "angles_degrees": {"H–Sn–I": [107], "I–Sn–I": [109]}, "centre's_charge_e": {"intrinsic": 0.48, "Bader": 1.06}, "centre's_intrinsic_spin_population": 0.61, "dipole_moment_D": 1.66, "highest_filled_level_eV": -6.7, "orbital_gap_eV": 2.44, "zero_point_energy_kJ_per_mol": 18.8, "entropy_at_298_K_J_per_mol_K": 358, "strongest_harmonic_infrared_bands_[cm⁻¹,km/mol]": [[187, 7], [208, 34], [428, 7], [490, 57], [1783, 111]], "atoms_Å": "Sn 0.000 0.000 0.000; H 1.263 -0.919 -0.758; I 0.907 2.533 0.206; I -0.311 -1.018 2.479"}}, {"species": "I", "name": "iodine atom", "formula": "I", "smiles": "[I]", "spin": "doublet", "⟨S²⟩_in_ωB97M-V": 0.753}], "run_times": ["search over shapes, conformers and spins, with the learned potential OrbMol-v2, 2 runs (4 to 5 atoms): 16 to 18 s each on 4 vCPUs (AMD EPYC).", "PBE0-D3(BJ) relaxations and vibrations, in the DFT code (5 atoms): 377 s on 8 vCPUs (AMD EPYC).", "single points in four functionals, with PBE0's charges and bond orders, in the DFT code (5 atoms): 86 s on 8 vCPUs (AMD EPYC).", "PBE0-D3(BJ) relaxations and vibrations, in the DFT code, 2 runs (1 to 4 atoms): 6 to 560 s each on 4 vCPUs (AMD EPYC).", "single points in four functionals, with PBE0's charges and bond orders, in the DFT code, 2 runs (1 to 4 atoms): 7 to 78 s each on 4 vCPUs (AMD EPYC).", "PBE0 single points without and with spin–orbit coupling, in the DFT code, 3 runs (1 to 5 atoms): 4 to 37 s each on 4 vCPUs (AMD EPYC).", "CCSD(T) in a triple-zeta basis, and MP2 in a quadruple-zeta one, in the DFT code (5 atoms): 57 s on 16 vCPUs (AMD EPYC).", "CCSD(T) in a triple-zeta basis, and MP2 in a quadruple-zeta one, in the DFT code (4 atoms): 135 s on 8 vCPUs (AMD EPYC).", "CCSD(T) in a triple-zeta basis, and MP2 in a quadruple-zeta one, in the DFT code (1 atoms): 5 s on 4 vCPUs (AMD EPYC).", "PBE0-D3(BJ) single points of the two unrelaxed fragments, in the DFT code (4 atoms): 12 s on 4 vCPUs (AMD EPYC)."]}